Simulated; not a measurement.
{"property": "migration barrier of a dopant or an impurity", "host": "GaP", "host_structure": "zinc-blende", "guest": "Si", "defect": "interstitial Si", "charge": 2, "unpaired_electrons": 0, "choice_of_charge": "A rough first look in r²SCAN tried the charges +4, +2 and 0. This one was taken as the lowest of those over part of the gap. It needn't be the stable one at a given Fermi level.", "definition": "The highest point of the lowest path that was found on which the guest can travel without end in at least one direction, counted from the defect's lowest form (a form is a relaxed local minimum), at a fixed charge and spin. As for diffusion in equilibrium, the path needn't pass through that form, though a guest that starts there has to get out of it first. The guest may take a host atom's site while that atom stays beside it (within 3.3 Å for the lowest form, unless the path has a lower one, and about 4.7 Å on the way, or 0.3 Å more in the larger cell). It leaves out the energy to form the defect, and any trapping at others.", "method": "Plane-wave PAW DFT in our DFT code, on the host's r²SCAN lattice, with the supercell fixed and all atoms free. Forms were relaxed from many starts and joined by climbing-image elastic bands, in r²SCAN at 420 eV, in 64 sites with 2×2×2 k-points. The search then went on from its low forms and hops in 216 sites with one mean-value k-point. In all it took 114 relaxations and 79 bands in r²SCAN. r²SCAN's barrier is from single points on the deciding structures, at 520 eV with 2×2×2 k-points. HSE06's adds to each of those the change from r²SCAN to HSE06 in the 64-site cell, where both relaxed the forms and the bands. HSE06 had no search of its own. The barrier has no spin polarisation. Single points at 420 eV, with the searches' k-points, then tested the lowest form and the highest saddle against r²SCAN's triplet and, if that lay under 2.5 eV above, against a start with opposite spins. Warnings about magnetism can come from those. A charged cell has a uniform background, and no correction, which would nearly cancel in a barrier. There is no zero-point, thermal, spin–orbit or added dispersion term.", "known_errors": "Against measured barriers of interstitials, r²SCAN missed 13 in covalent semiconductors, mostly silicon, by 0.11 eV on average (at worst 0.75 too low); 5 of H, Li and He in TiO₂, SnO₂ and In₂O₃ by 0.42 eV on average (at worst 1.15 too low); and 10 loosely measured ones, most in nitrides, by 0.43 eV on average (at worst 1.15 too low). HSE06 did about as well. None was of a halogen or in HfO₂, ZrO₂ or Al₂O₃, and a measured barrier can include trapping or be along a harder direction. The search can miss a lower form or path. A second one, with other random starts and twice the effort, moved 3 of 97 barriers by over 0.1 eV. VASP, on the same structures, came within 0.02 eV of 18 r²SCAN barriers of closed-shell defects in hosts with a gap, on average, and 0.11 at worst.", "migration_barrier_eV": {"r2SCAN": 0.99, "HSE06": 1.03}, "r2SCAN_barrier_is_for_travel": "in all three dimensions", "directions": {"about": "These are r²SCAN's as relaxed, and those by extent count from form A. Directions and planes are in the conventional cell, and stand for their equivalents, which together may span more dimensions than one path does. All but the lowest had a lighter search, and so are upper bounds.", "r2SCAN_barriers_by_extent_of_travel_eV": {"in all three dimensions": 0.99}}, "path": {"about": "Structures and energies here are r²SCAN's as relaxed, before the final single points, and energies count from form A. A letter stands for all of a form's copies by symmetry, and a hop may be taken either way. Up to five of the lowest forms are listed, with those on the path. Other atoms than those named may lie well off their sites.", "forms": {"A": {"r2SCAN_energy_eV": 0.0, "is": "Si between the sites. Nearest to the guest are 4 P at 2.36 Å and 6 Ga at 2.89 Å."}, "B": {"r2SCAN_energy_eV": 0.09, "is": "Si on a site of Ga, with a displaced Ga atom 2.5 Å from it. Nearest to the guest are 4 P at 2.33 Å and 1 Ga at 2.53 Å."}, "C": {"r2SCAN_energy_eV": 0.17, "is": "Si on a site of Ga, with a displaced Ga atom 2.9 Å from it. Nearest to the guest are 4 P at 2.27 to 2.35 Å."}, "D": {"r2SCAN_energy_eV": 0.37, "is": "Si between the sites. Nearest to the guest are 4 Ga at 2.56 to 2.62 Å and 6 P at 2.64 to 2.81 Å."}, "E": {"r2SCAN_energy_eV": 0.57, "is": "Si 0.7 Å from a site of Ga, with a displaced Ga atom 2.2 Å from it. Nearest to the guest are 1 Ga at 2.23 Å and 3 P at 2.26 Å."}}, "hops": [{"hop": 1, "between": ["E", "B"], "largest_moves": "Ga by 2.5 Å, P by 1.3 Å and Si by 0.7 Å", "r2SCAN_energies_along_it_eV": [0.57, 0.66, 0.81, 0.9, 0.99, 0.72, 0.24, 0.09], "is_the_highest": true}, {"hop": 2, "between": ["D", "E"], "largest_moves": "Si by 1.6 Å, Ga by 1.3 Å and P by 1.1 Å", "r2SCAN_energies_along_it_eV": [0.37, 0.4, 0.66, 0.92, 0.71, 0.57]}], "a_sequence_of_hops_that_repeats": [1, 2, 2, 1], "at_the_highest_saddle": "Nearest to the guest are 3 P at 2.26 to 2.28 Å and 1 Ga at 2.35 Å.", "r2SCAN_top_of_the_lowest_path_found_that_passes_through_A_as_relaxed_eV": 1.39}, "r2SCAN_as_relaxed_by_sites_in_the_supercell_eV": {"64": 1.04, "216": 0.98, "64, for the larger cell's form and saddle": 1.04}, "structures": {"about": "The cells are the host's r²SCAN ones. The atoms are those within 4.5 Å of the guest, in Å from it, as r²SCAN relaxed them. The saddle needn't lie beside the lowest form.", "space_group": "F-43m (216)", "conventional_cell_ang": [[5.451, 0.0, 0.0], [0.0, 5.451, 0.0], [0.0, 0.0, 5.451]], "supercell_ang": [[0.0, -16.353, 0.0], [-16.353, 0.0, 0.0], [0.0, 0.0, -16.353]], "lowest_form": ["Si 0.00 0.00 0.00", "P -1.36 -1.36 1.36", "P 1.36 1.36 1.36", "P 1.36 -1.36 -1.36", "P -1.36 1.36 -1.36", "Ga 2.89 0.00 0.00", "Ga 0.00 -2.89 0.00", "Ga 0.00 0.00 -2.89", "Ga 0.00 0.00 2.89", "Ga -2.89 0.00 0.00", "Ga 0.00 2.89 0.00"], "highest_saddle": ["Si 0.00 0.00 0.00", "P -1.48 -1.05 -1.35", "P 1.35 -1.04 1.48", "P 1.08 1.69 -1.08", "Ga -1.65 -0.28 1.65", "P -1.79 2.10 1.80", "Ga 2.53 0.38 -2.53", "Ga 2.68 -2.41 0.10", "Ga -0.10 -2.41 -2.69", "Ga -2.88 -2.36 0.11", "Ga -0.11 -2.36 2.88", "Ga -2.90 0.46 -2.58", "Ga 2.58 0.46 2.91", "Ga 2.50 3.13 0.25", "Ga -0.25 3.14 -2.50", "P 1.21 -3.70 -1.21", "P 1.20 -0.94 -3.95", "P 3.95 -0.94 -1.20", "P -1.53 -3.68 1.53", "Ga -3.02 3.26 0.19", "Ga -0.19 3.26 3.02"]}, "warnings_in_any_run_including_those_set_aside": {"cutoff_below_recommended": "The cutoff of 420 eV is below the recommended 500 eV.", "neb_end_point": "The last end point has a residual force of 0.0522 eV/Å, so the barrier from this end point is underestimated.", "lost_moment": "An atom or the cell lost its initial magnetic moment."}, "run_times": ["a first look at one charge, with several r²SCAN relaxations side by side, in our DFT code (65 atoms): 566 s on 16 vCPUs (AMD EPYC).", "a stretch of the search, which is many r²SCAN relaxations and elastic bands, in our DFT code, 6 runs (65 to 217 atoms): 530 to 6,900 s each on 16 vCPUs (AMD EPYC).", "r²SCAN single point, in our DFT code, 2 runs (65 atoms): 40 to 75 s each on 16 vCPUs (AMD EPYC).", "r²SCAN single point, at the higher cutoff and on the finer mesh, in our DFT code, 6 runs (217 atoms): 287 to 388 s each on 16 vCPUs (AMD EPYC).", "relaxations in r²SCAN and then in HSE06, in our DFT code, 3 runs (65 atoms): 143 to 178 s each on 16 vCPUs (AMD EPYC).", "elastic bands in r²SCAN and then in HSE06, with their ends' relaxations, in our DFT code, 3 runs (65 atoms): 630 to 891 s each on 16 vCPUs (AMD EPYC).", "HSE06 single point, in our DFT code (65 atoms): 137 s on 16 vCPUs (AMD EPYC).", "r²SCAN single points that test a closed shell against spin-polarised states, in our DFT code (217 atoms): 743 s on 16 vCPUs (AMD EPYC).", "r²SCAN and HSE06 single points that test a closed shell against spin-polarised states, in our DFT code, 2 runs (65 atoms): 743 to 779 s each on 16 vCPUs (AMD EPYC)."]}